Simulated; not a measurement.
{"formula": "Cd3ZnSe4", "space_group": "P-43m", "property": "point defect", "of": {"defect": "In on Cd's site"}, "method": {"name": "HSE06 supercell at one k-point, with the atoms held where r²SCAN+rVV10 left them after a search in PBEsol, and corrected for its size", "program": "VASP 6.6.1, with our DFT code for the band gap and the permittivities, and pydefect 0.10.1 for the correction", "known_error": "Twenty donors' levels were 0.13 eV from measured ones on average, but the eight deeper than 0.1 eV were 0.3 off and the worst 1.2."}, "notes": ["Charges from +1 to −1 were calculated, in a supercell of 48 atoms whose images lie 10.4 Å apart. There, at one mean-value k-point, away from Γ, VASP relaxed ten defect structures with PBEsol, and then, with r²SCAN+rVV10, the best at each charge that the defect held. A relaxation stops, often at its first step in the second functional, once it is predicted to gain under 4 meV more in the first or 8 meV in the second, and that gain is counted. One that runs out of steps may have up to 50 meV left. The size correction (after Kumagai and Oba) uses a static permittivity of 9.8.", "Only the nearest neighbours are listed, so longer bonds may be left out.", "A shallow level's depth isn't the hybrid's own, since the model takes its mass and permittivity from the study in r²SCAN.", "The remaining notes are on the crystal's structure and ground state.", "The gap in r²SCAN+rVV10 is typically 20 to 30% too narrow, by our tests."], "values": {"host_band_gap_eV": 1.7, "stable_charges": [1, 0], "transition_levels": [{"charges": "+1/0", "above_valence_band_eV": 1.68, "below_conduction_band_eV": 0.02, "kind": "shallow donor"}]}, "structure": {"cell": {"a": 5.984}, "sites": [["Cd", "3c", 0, 0.5, 0.5], ["Zn", "1a", 0, 0, 0], ["Se", "4e", 0.2376, 0.2376, 0.2376]], "relaxed_in": "r²SCAN+rVV10", "starting_structure": "a calculated one from the Materials Project"}, "ground_state": {"method": "r²SCAN+rVV10", "program": "our DFT code", "energy_above_hull_meV_per_atom": 9, "magnetic_order": "none"}, "notes_on_the_results": {"notes": ["VASP then ran HSE06 on two of the defect's structures and on the perfect cell, with the atoms held. Those are the states that were stable in r²SCAN or might become so, and the hybrid hasn't tested any other charge. The valence-band top is the perfect cell's highest level, moved by r²SCAN's step from its k-point to the true top, and the gap of 1.7 eV is HSE06's by our DFT code.", "As the Fermi level rises through the gap, the defect's charge goes from +1 to 0. (+1/0) is shallow: no deeper state of its electron was found, and a hydrogen-like model with a calculated band mass of 0.12 free-electron masses binds it by roughly 0.016 eV. No negative state was found to be stable in the gap.", "Counting from the valence-band top, the study from r²SCAN+rVV10's energies, in the same gap, has (+1/0) shallow, about 0.016 eV from the conduction-band bottom by a hydrogen-like model.", "At a charge of +1, it has 4 Se at 2.59 Å, where Cd had 4 Se at 2.64 Å."]}, "run_times": {"this_property": ["Our DFT code, r²SCAN single point, 2 runs (8 atoms): 8 s (54 k-points) and 8 s (256 k-points) on 4 vCPUs (AMD EPYC).", "Our DFT code, r²SCAN single point with band energies, 3 runs (8 atoms): from 5 s (5×5×5 k-mesh, bands at 4 k-points) to 9 s (54 k-points, bands at 19 k-points) on 4 vCPUs (AMD EPYC), summing to 21 s.", "Our DFT code, HSE06 single point (8 atoms, 5×5×5 k-mesh): 32 s on 16 vCPUs (AMD EPYC).", "Our DFT code, r²SCAN DFPT Γ-point phonons, permittivity and Born charges with their ground state (8 atoms, 108 k-points, 500-point k-mesh for the density and further k-points of its own for the field's response): 44 s on 16 vCPUs (AMD EPYC).", "pydefect, finite-size charge corrections, 15 runs: 1 to 3 s each on 4 vCPUs, summing to 32 s.", "Its runs, timed or not, include those on the perfect crystal, and the semilocal search for the defect's structures."]}}